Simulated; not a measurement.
{"material": "amorphous SiO₂/largely crystalline HfO₂ with an oxide layer of 75% Ce and 25% Ta", "family": "dipole layers between amorphous silica and largely crystalline hafnia", "design": {"dopant": "Ce", "codopant": "Ta", "share": 25}, "added_cations_1e14_per_cm2": {"Ce": 5.44, "Ta": 1.81}, "method": "Learned potentials made this structure. NEP89 quenched the two films, and PET-MAD relaxed them, and then, with every mass set to 25 u, melted the middle of the stack at 5000 K, held it at 3200 K for 4.5 ps, cooled it to 1400 K in 9 ps and then to 100 K, and relaxed it. r²SCAN at 500 eV (PAW, Γ point, dipole correction) then relaxed it for up to 12 steps, towards 0.12 eV/Å. Atoms tagged 0 stayed where the potentials put them, and those tagged 2 moved as one body. The undoped stacks' and crystalline oxides' values were calculated beforehand in the DFT code, with the same PAW files. A threshold shift is the vacuum step of a blank, which is the same stack with a layer of HfO₂, less this stack's.", "check_against_measurements": "This method missed its check: for six elements, differences between mean shifts were 0.32 V off, where 0.25 was allowed and predicting no change gives 0.44. That supports a large change's direction, and not its size. The other quantities are unchecked. No measured shift was compared for Ce.", "limits": "There is no silicon channel, gate metal or fixed charge, and the layer was put at the interface by hand. The potentials have no explicit long-range electrostatics. PET-MAD's energies favour large dipoles more than r²SCAN's do, so it probably exaggerates differences between layers. The slab's free faces can set its gap. The melt's height is fixed by an assumed volume for each oxide, which the added thickness mostly repeats.", "note": "This is one small glass. Its step scatters from glass to glass by 0.6 to 1.2 V, depending on the layer, so only the mean of many is a prediction. A state's shares are as the DFT code divides it among the atoms, and another division would give other shares.", "zero_of_the_shifts": "The blank only adds HfO₂ to HfO₂, which should shift nothing, yet its vacuum step lies 0.26 ± 0.05 V from that of the stack with no layer, for an unknown cause. So the zero of these shifts is unsure by about that much, and those from the blank were mostly more negative than the measured ones.", "threshold_shift_of_all_cells_V": {"mean": -0.373, "standard_error": 0.055, "cells": 120, "mean_from_the_stack_with_no_layer": -0.098}, "r2SCAN": {"vacuum_step_hafnia_less_silica_eV": -0.599, "slab_gap_eV": 0.499, "highest_filled_state_shares": {"O": 0.96, "Si": 0.0, "Hf": 0.04, "Ce": 0.0, "Ta": 0.0}, "lowest_empty_state_shares": {"O": 0.05, "Si": 0.0, "Hf": 0.0, "Ce": 0.95, "Ta": 0.0}, "threshold_shift_V": -1.024, "largest_force_left_eV_per_angstrom": 1.282, "dopants": {"Ce": {"effective_coordination_number": 5.48, "oxygen_bond_angstrom": 2.27, "share_of_its_oxygens_on_Si": 0.24, "share_of_its_oxygens_on_Hf": 0.76}, "Ta": {"effective_coordination_number": 4.8, "oxygen_bond_angstrom": 1.927, "share_of_its_oxygens_on_Si": 0.1, "share_of_its_oxygens_on_Hf": 0.7}}, "Si_O_Si_bridges": 42, "oxygens_on_one_Si": 12, "O_O_bonds": 0}, "structure_from_the_learned_potentials": {"cell_angstrom": [10.5, 10.5, 29.0], "elements": "O Si O Si O O O Si Si Si Si O O O O O O O Si O O O O O O O O Si Si O O O Si Si Si Si O O O O O Si O Si Si O O Si O O O Si Si Si O O Si O O O O O O O O O O Si Si O O Si O O O O Hf O Hf O Hf O O O O O O O Hf O O O O Hf O Hf Hf Hf Hf Hf O O O O O O O O Hf Hf O O O O O O O O Hf Hf O O Hf O Hf O O Hf O Hf O Hf O O Hf O Hf O Hf Hf O Hf O O O Ce Ce O O Ce O O O O O O Ta O O O O O Ce O Ta O Ce O Ce", "tags": "1110001101110111100011001101110100101100111100011110000000010000010000011221121111111212211212212211222212111121112221121222222221121121221211221111111111111111111111111", "positions_angstrom": [[8.615, 3.973, 11.199], [10.477, 9.761, 18.9], [7.045, 2.27, 9.998], [8.991, 2.382, 6.162], [5.299, 9.043, 7.062], [9.316, 6.219, 5.076], [5.241, 6.46, 11.325], [9.757, 1.004, 10.917], [4.609, 7.704, 7.644], [1.569, 3.148, 10.984], [7.711, 2.731, 11.4], [1.925, 9.898, 9.895], [9.418, 9.768, 7.424], [10.468, 10.226, 11.595], [6.948, 5.452, 9.5], [5.434, 1.717, 18.086], [4.269, 5.412, 9.146], [3.86, 3.095, 7.95], [1.38, 1.75, 6.521], [6.755, 5.609, 5.069], [4.399, 9.073, 11.655], [4.928, 7.963, 9.261], [10.026, 8.776, 5.075], [5.055, 3.831, 5.81], [6.764, 3.011, 12.697], [8.966, 0.682, 9.532], [8.08, 2.36, 7.516], [5.482, 5.308, 10.206], [9.717, 5.15, 11.127], [1.659, 5.724, 13.733], [10.437, 7.407, 7.274], [0.511, 8.328, 18.215], [5.292, 5.45, 5.742], [2.692, 6.386, 6.093], [2.58, 0.772, 9.236], [8.342, 5.941, 8.702], [2.103, 2.861, 12.566], [9.653, 5.58, 9.544], [0.071, 2.704, 6.435], [8.96, 0.892, 5.458], [2.144, 4.017, 9.677], [0.809, 9.101, 10.746], [2.977, 2.447, 15.681], [5.384, 8.04, 10.855], [9.948, 10.167, 5.926], [8.339, 5.241, 7.261], [8.464, 3.611, 5.243], [7.696, 1.392, 8.783], [4.514, 7.998, 16.11], [9.119, 6.316, 12.067], [0.834, 3.396, 20.146], [4.161, 2.634, 6.428], [5.199, 0.071, 7.576], [8.218, 5.172, 5.642], [0.951, 0.298, 5.923], [2.693, 2.35, 5.756], [10.4, 7.28, 5.643], [2.547, 5.174, 7.186], [3.906, 0.121, 8.555], [10.307, 8.469, 9.685], [8.208, 7.57, 8.543], [5.4, 6.366, 7.109], [3.919, 6.022, 5.059], [6.625, 0.3, 8.284], [1.715, 1.569, 8.085], [2.733, 1.717, 10.533], [4.995, 1.237, 6.45], [9.597, 8.398, 8.274], [3.162, 4.442, 8.514], [3.12, 7.67, 6.987], [1.366, 6.71, 5.242], [5.126, 3.154, 12.396], [0.884, 9.634, 20.252], [1.873, 9.865, 23.936], [1.874, 6.367, 23.941], [5.846, 9.948, 20.276], [3.024, 4.055, 20.217], [1.871, 2.865, 23.937], [6.541, 8.604, 15.87], [3.976, 0.017, 14.698], [4.312, 0.419, 19.376], [7.96, 3.857, 19.628], [2.664, 4.147, 18.207], [8.377, 8.43, 16.514], [5.187, 3.891, 10.958], [4.278, 4.618, 21.927], [9.7, 8.032, 13.853], [9.528, 4.623, 21.926], [3.024, 8.116, 23.512], [2.717, 7.022, 17.831], [0.214, 5.434, 17.898], [9.531, 8.115, 21.928], [9.044, 5.588, 15.769], [3.02, 1.116, 23.51], [6.799, 1.118, 22.124], [7.869, 7.647, 13.012], [0.438, 9.865, 22.407], [5.689, 6.367, 22.412], [9.786, 4.678, 19.617], [1.881, 7.734, 19.788], [9.525, 1.122, 21.924], [1.553, 4.618, 22.122], [9.564, 9.869, 23.875], [9.562, 2.87, 23.877], [5.868, 2.622, 15.191], [9.566, 6.367, 23.883], [8.948, 2.372, 15.038], [9.873, 3.071, 17.906], [9.628, 7.058, 17.071], [1.91, 5.48, 16.811], [6.803, 4.619, 22.121], [0.861, 3.932, 15.745], [0.475, 0.363, 17.833], [6.327, 0.107, 16.006], [4.274, 1.117, 21.927], [7.125, 6.367, 23.94], [4.315, 9.868, 23.885], [0.267, 2.184, 10.615], [4.707, 6.956, 18.672], [8.27, 1.118, 23.509], [4.766, 1.584, 12.481], [4.315, 6.365, 23.88], [8.274, 8.116, 23.511], [1.558, 8.117, 22.121], [3.021, 4.615, 23.511], [7.122, 2.869, 23.938], [6.805, 8.116, 22.123], [5.685, 2.868, 22.411], [7.124, 9.866, 23.938], [6.315, 3.562, 18.663], [0.967, 7.163, 15.836], [5.686, 9.866, 22.412], [6.189, 8.166, 17.993], [5.364, 5.206, 17.784], [0.435, 2.868, 22.408], [1.324, 8.035, 11.828], [8.272, 4.618, 23.51], [1.549, 1.116, 22.12], [2.444, 3.877, 14.241], [0.437, 6.368, 22.411], [3.195, 6.098, 20.047], [4.608, 1.35, 16.153], [4.28, 8.123, 21.93], [4.312, 2.867, 23.879], [8.914, 9.755, 19.211], [7.369, 1.092, 14.329], [1.554, 2.198, 17.884], [7.425, 3.838, 16.85], [2.859, 1.857, 19.578], [7.51, 8.256, 19.778], [3.364, 0.292, 17.454], [7.348, 9.433, 13.998], [3.536, 8.908, 19.23], [0.629, 4.515, 11.49], [5.909, 6.65, 20.225], [3.54, 5.145, 15.618], [9.288, 3.77, 16.258], [6.911, 8.333, 11.363], [4.429, 4.102, 13.495], [6.682, 6.882, 14.502], [8.586, 1.457, 11.99], [2.056, 8.909, 14.201], [3.326, 0.044, 12.706], [5.01, 3.266, 20.167], [0.953, 7.46, 13.698], [8.67, 6.616, 18.849], [2.715, 8.885, 16.39], [0.48, 6.34, 20.354], [5.685, 4.909, 15.459]]}, "structure_after_r2SCAN": {"cell_angstrom": [10.5, 10.5, 29.0], "elements": "O Si O Si O O O Si Si Si Si O O O O O O O Si O O O O O O O O Si Si O O O Si Si Si Si O O O O O Si O Si Si O O Si O O O Si Si Si O O Si O O O O O O O O O O Si Si O O Si O O O O Hf O Hf O Hf O O O O O O O Hf O O O O Hf O Hf Hf Hf Hf Hf O O O O O O O O Hf Hf O O O O O O O O Hf Hf O O Hf O Hf O O Hf O Hf O Hf O O Hf O Hf O Hf Hf O Hf O O O Ce Ce O O Ce O O O O O O Ta O O O O O Ce O Ta O Ce O Ce", "tags": "1110001101110111100011001101110100101100111100011110000000010000010000011221121111111212211212212211222212111121112221121222222221121121221211221111111111111111111111111", "positions_angstrom": [[8.621, 4.067, 11.163], [10.58, 10.444, 18.536], [7.056, 2.275, 9.98], [8.991, 2.382, 6.162], [5.299, 9.043, 7.062], [9.316, 6.219, 5.076], [5.287, 6.554, 11.288], [9.888, 1.187, 10.84], [4.609, 7.704, 7.644], [1.417, 3.582, 11.04], [7.76, 2.791, 11.332], [1.738, 9.724, 9.363], [9.418, 9.768, 7.424], [10.743, 10.459, 11.423], [6.952, 5.464, 9.474], [5.568, 2.377, 17.872], [4.245, 5.441, 9.145], [3.86, 3.095, 7.95], [1.38, 1.75, 6.521], [6.755, 5.609, 5.069], [4.337, 9.151, 11.582], [4.876, 7.978, 9.24], [10.026, 8.776, 5.075], [5.055, 3.831, 5.81], [6.827, 3.088, 12.622], [9.073, 0.822, 9.485], [8.08, 2.36, 7.516], [5.488, 5.383, 10.176], [9.561, 5.366, 11.15], [1.714, 6.168, 13.645], [10.437, 7.407, 7.274], [0.601, 8.981, 17.922], [5.292, 5.45, 5.742], [2.692, 6.386, 6.093], [2.532, 0.642, 9.153], [8.342, 5.941, 8.702], [2.223, 3.24, 12.408], [9.662, 5.658, 9.552], [0.071, 2.704, 6.435], [8.96, 0.892, 5.458], [2.145, 4.047, 9.7], [0.816, 9.172, 10.558], [3.146, 3.055, 15.528], [5.341, 8.137, 10.804], [9.948, 10.167, 5.926], [8.339, 5.241, 7.261], [8.464, 3.611, 5.243], [7.708, 1.395, 8.767], [4.574, 8.523, 16.14], [8.855, 6.48, 12.039], [0.951, 4.159, 19.843], [4.161, 2.634, 6.428], [5.199, 0.071, 7.576], [8.218, 5.172, 5.642], [0.951, 0.298, 5.923], [2.693, 2.35, 5.756], [10.4, 7.28, 5.643], [2.547, 5.174, 7.186], [3.906, 0.121, 8.555], [10.075, 8.505, 9.799], [8.208, 7.57, 8.543], [5.4, 6.366, 7.109], [3.919, 6.022, 5.059], [6.625, 0.3, 8.284], [1.715, 1.569, 8.085], [2.75, 1.285, 10.612], [4.995, 1.237, 6.45], [9.597, 8.398, 8.274], [3.162, 4.442, 8.514], [3.12, 7.67, 6.987], [1.366, 6.71, 5.242], [5.198, 3.347, 12.394], [0.978, 10.396, 19.902], [1.992, 10.63, 23.628], [1.993, 7.132, 23.632], [5.96, 10.681, 19.981], [3.113, 4.817, 19.949], [1.99, 3.629, 23.628], [6.556, 9.112, 15.684], [3.876, 0.407, 14.812], [4.444, 1.239, 19.21], [8.058, 4.575, 19.385], [2.766, 4.871, 17.94], [8.468, 9.016, 16.142], [5.23, 3.956, 10.906], [4.397, 5.382, 21.618], [9.758, 8.48, 13.463], [9.646, 5.387, 21.617], [3.142, 8.88, 23.203], [2.72, 7.652, 17.589], [0.231, 5.95, 17.512], [9.65, 8.88, 21.619], [9.161, 6.214, 15.472], [3.139, 1.88, 23.2], [6.917, 1.882, 21.815], [7.85, 8.052, 12.89], [0.556, 10.63, 22.098], [5.807, 7.131, 22.102], [9.858, 5.417, 19.359], [1.995, 8.461, 19.532], [9.643, 1.886, 21.616], [1.672, 5.382, 21.814], [9.683, 10.634, 23.566], [9.681, 3.634, 23.568], [6.048, 3.066, 15.04], [9.684, 7.132, 23.574], [9.116, 2.998, 14.844], [9.927, 3.624, 17.69], [9.699, 7.694, 16.814], [2.017, 6.124, 16.533], [6.921, 5.383, 21.812], [0.988, 4.408, 15.547], [0.657, 0.959, 17.406], [6.393, 0.615, 15.874], [4.393, 1.881, 21.618], [7.244, 7.131, 23.631], [4.434, 10.632, 23.576], [0.324, 2.454, 10.619], [4.78, 7.712, 18.347], [8.388, 1.882, 23.2], [4.699, 1.847, 12.61], [4.434, 7.129, 23.571], [8.393, 8.881, 23.202], [1.676, 8.881, 21.812], [3.139, 5.379, 23.202], [7.24, 3.634, 23.629], [6.924, 8.88, 21.814], [5.803, 3.633, 22.102], [7.242, 10.63, 23.629], [6.443, 4.243, 18.422], [1.016, 7.793, 15.61], [5.804, 10.63, 22.103], [6.396, 8.824, 17.754], [5.475, 5.855, 17.501], [0.554, 3.632, 22.099], [1.451, 8.195, 11.652], [8.391, 5.382, 23.202], [1.668, 1.881, 21.811], [2.576, 4.361, 14.076], [0.556, 7.132, 22.102], [3.345, 6.852, 19.766], [4.69, 1.877, 15.995], [4.399, 8.887, 21.621], [4.43, 3.631, 23.57], [9.012, 10.473, 18.789], [7.603, 1.545, 14.374], [1.62, 2.892, 17.709], [7.522, 4.482, 16.58], [2.958, 2.664, 19.374], [7.624, 8.98, 19.538], [3.433, 1.015, 17.372], [7.329, 9.899, 13.8], [3.676, 9.547, 18.889], [0.534, 4.89, 11.573], [6.034, 7.406, 19.918], [3.645, 5.714, 15.364], [9.477, 4.425, 16.049], [6.854, 8.559, 11.24], [4.576, 4.458, 13.38], [6.663, 7.345, 14.391], [8.715, 1.58, 11.938], [2.066, 9.416, 13.959], [3.326, 0.24, 12.556], [5.133, 3.958, 19.902], [1.008, 7.907, 13.551], [8.804, 7.253, 18.58], [2.74, 9.605, 16.258], [0.614, 7.06, 20.028], [5.803, 5.397, 15.302]]}, "run_times": ["melt and quench of 2 cells with the learned potential PET-MAD, 64 runs (169 atoms): 2,068 to 5,326 s each on 4 vCPUs (AMD EPYC, Intel Xeon).", "r²SCAN relaxation, 127 runs (169 atoms): 461 to 5,617 s each on 16 vCPUs (AMD EPYC, Intel Xeon).", "HSE06 single point, 4 runs (169 atoms): 771 to 1,297 s each on 16 vCPUs (AMD EPYC, Intel Xeon)."]}